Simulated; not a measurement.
{"series": "Interstitials in monolayer GaSe", "what_changes": "what is put in", "about": "These values are gathered from the members' own records, and the series may have further members that aren't given here. A pair of members is compared in the methods that have both. The methods disagree on it if two put it in opposite orders, each by more than any stated margin, and it's otherwise too close to tell if one is within that margin. Signs are counted likewise. A percentage is null where the mean size is within the margin. Agreement between methods doesn't show that they're right.", "quantities": [{"quantity": "the neutral defect's formation energy, with every element from its own phase, in eV", "methods_and_checks": ["Plane-wave DFT, of single defects or pairs in free-standing monolayers, in cells of 72 to 252 sites at Γ, with no spin–orbit coupling. Each charge's lowest shape and spin was searched for, and charged cells are corrected to a lone defect. HSE06, r²SCAN+rVV10 and rev-vdW-DF2 are relaxed on their own lattices. The screened hybrid, whose exact exchange follows the sheet's screening, is a single point on HSE06's structure. X_Y is X on a site of Y, v a vacancy, ad an adatom and i an interstitial. The levels missed their lab check, by about 15% of the gap against 12 that were measured on substrates, and ordered those no better than chance. HSE06's type of doping was right in 24 of 26 cases. No formation energy was checked against a measurement."], "members": [{"member": "H_i", "HSE06": 1.67, "r²SCAN+rVV10": 1.56, "rev-vdW-DF2": 1.55}, {"member": "B_i", "note": "At the charge 0, r²SCAN+rVV10 has another shape or spin than HSE06, and rev-vdW-DF2 starts from that. At the charge 0 the same atoms were 0.5 eV lower as another defect, in HSE06, which isn't counted.", "HSE06": 3.72, "r²SCAN+rVV10": 3.68, "rev-vdW-DF2": 3.54}, {"member": "C_i", "HSE06": 4.11, "r²SCAN+rVV10": 4.12, "rev-vdW-DF2": 3.92}, {"member": "N_i", "HSE06": 2.23, "r²SCAN+rVV10": 1.93, "rev-vdW-DF2": 2.1}, {"member": "O_i", "HSE06": -2.31, "r²SCAN+rVV10": -2.51, "rev-vdW-DF2": -2.33}, {"member": "Ti_i", "note": "At the charge 0 the same atoms were 0.9 eV lower as another defect, in HSE06, which isn't counted.", "HSE06": 2.12, "r²SCAN+rVV10": 2.38, "rev-vdW-DF2": 2.3}, {"member": "Cr_i", "note": "Its reservoir is a metal that HSE06 suits poorly. At the charge 0 the same atoms were 0.4 eV lower as another defect, in HSE06, which isn't counted.", "HSE06": 2.16, "r²SCAN+rVV10": 2.44, "rev-vdW-DF2": 2.71}, {"member": "Fe_i", "note": "Its reservoir is a metal that HSE06 suits poorly.", "HSE06": 1.86, "r²SCAN+rVV10": 1.96, "rev-vdW-DF2": 1.91}, {"member": "Co_i", "note": "Its reservoir is a metal that HSE06 suits poorly.", "HSE06": 1.17, "r²SCAN+rVV10": 1.4, "rev-vdW-DF2": 1.38}, {"member": "Ni_i", "note": "Its reservoir is a metal that HSE06 suits poorly.", "HSE06": 0.75, "r²SCAN+rVV10": 0.91, "rev-vdW-DF2": 0.84}, {"member": "Cu_i", "HSE06": 2.05, "r²SCAN+rVV10": 2.26, "rev-vdW-DF2": 2.1}, {"member": "Ga_i", "note": "At the charge 0 the same atoms were 0.8 eV lower as another defect, in HSE06, which isn't counted.", "HSE06": 2.81, "r²SCAN+rVV10": 2.82, "rev-vdW-DF2": 2.41}, {"member": "Se_i", "HSE06": 0.6, "r²SCAN+rVV10": 0.68, "rev-vdW-DF2": 0.67}], "agreement": {"margin": 0.1, "all methods": {"on_each_member's_sign": {"agree": 13, "disagree": 0}, "on_each_pair's_order": {"agree": 71, "disagree": 3, "too_close_to_tell": 4}}, "r²SCAN+rVV10 against HSE06": {"on_each_member's_sign": {"agree": 13, "disagree": 0}, "on_each_pair's_order": {"agree": 72, "disagree": 2, "too_close_to_tell": 4}, "mean_difference": 0.0531, "mean_absolute_difference_as_percent_of_the_mean_size": 7.2, "mean_absolute_difference_in_changes_between_members_as_percent_of_their_mean_size": 12.4}, "rev-vdW-DF2 against HSE06": {"on_each_member's_sign": {"agree": 13, "disagree": 0}, "on_each_pair's_order": {"agree": 72, "disagree": 2, "too_close_to_tell": 4}, "mean_difference": 0.0123, "mean_absolute_difference_as_percent_of_the_mean_size": 8.1, "mean_absolute_difference_in_changes_between_members_as_percent_of_their_mean_size": 15.3}}}, {"quantity": "the (+1/0) level, in eV above the middle of each method's own gap", "methods_and_checks": ["Plane-wave DFT, of single defects or pairs in free-standing monolayers, in cells of 72 to 252 sites at Γ, with no spin–orbit coupling. Each charge's lowest shape and spin was searched for, and charged cells are corrected to a lone defect. HSE06, r²SCAN+rVV10 and rev-vdW-DF2 are relaxed on their own lattices. The screened hybrid, whose exact exchange follows the sheet's screening, is a single point on HSE06's structure. X_Y is X on a site of Y, v a vacancy, ad an adatom and i an interstitial. The levels missed their lab check, by about 15% of the gap against 12 that were measured on substrates, and ordered those no better than chance. HSE06's type of doping was right in 24 of 26 cases. No formation energy was checked against a measurement."], "members": [{"member": "H_i", "note": "HSE06's gap is 2.85 eV. In HSE06 the charge 0 is never the lowest (negative U).", "HSE06": 0.5, "screened hybrid": 0.43, "r²SCAN+rVV10": 0.25, "rev-vdW-DF2": 0.46}, {"member": "B_i", "note": "HSE06's gap is 2.85 eV. At the charge 0, r²SCAN+rVV10 has another shape or spin than HSE06, and rev-vdW-DF2 starts from that. At the charge 0 the same atoms were 0.5 eV lower as another defect, in HSE06, which isn't counted.", "HSE06": 0.05, "screened hybrid": 0.0, "r²SCAN+rVV10": -0.16, "rev-vdW-DF2": 0.24}, {"member": "C_i", "note": "HSE06's gap is 2.85 eV.", "HSE06": -0.88, "screened hybrid": -0.84, "r²SCAN+rVV10": -0.94, "rev-vdW-DF2": -0.83}, {"member": "N_i", "note": "HSE06's gap is 2.85 eV.", "HSE06": -0.97, "screened hybrid": -1.15, "r²SCAN+rVV10": -1.25, "rev-vdW-DF2": -0.75}, {"member": "O_i", "note": "HSE06's gap is 2.85 eV. In HSE06 and the screened hybrid the perfect sheet's own level for trapped holes is deeper than this one or within 0.2 eV of it, so in this step the defect holds them little better, if at all.", "HSE06": -1.67, "screened hybrid": -1.67}, {"member": "Ti_i", "note": "HSE06's gap is 2.85 eV. At the charge +1, r²SCAN+rVV10 has another shape or spin than HSE06, and rev-vdW-DF2 starts from that. At the charge 0 the same atoms were 0.9 eV lower as another defect, in HSE06, which isn't counted.", "HSE06": -0.1, "screened hybrid": -0.13, "r²SCAN+rVV10": -0.24, "rev-vdW-DF2": -0.22}, {"member": "Cr_i", "note": "HSE06's gap is 2.85 eV. At the charge 0 the same atoms were 0.4 eV lower as another defect, in HSE06, which isn't counted.", "HSE06": 0.28, "screened hybrid": 0.26, "r²SCAN+rVV10": 0.12, "rev-vdW-DF2": 0.16}, {"member": "Fe_i", "note": "HSE06's gap is 2.85 eV.", "HSE06": -0.09, "screened hybrid": -0.21, "r²SCAN+rVV10": -0.6, "rev-vdW-DF2": -0.58}, {"member": "Co_i", "note": "HSE06's gap is 2.85 eV.", "HSE06": -0.18, "screened hybrid": -0.22, "r²SCAN+rVV10": -0.65, "rev-vdW-DF2": -0.76}, {"member": "Ni_i", "note": "HSE06's gap is 2.85 eV.", "HSE06": -0.29, "screened hybrid": -0.4, "r²SCAN+rVV10": -0.73, "rev-vdW-DF2": -0.62}, {"member": "Cu_i", "note": "HSE06's gap is 2.85 eV. In HSE06 the charge 0 is never the lowest (negative U).", "HSE06": 0.56, "screened hybrid": 0.52, "r²SCAN+rVV10": 0.45, "rev-vdW-DF2": 0.57}, {"member": "Ga_i", "note": "HSE06's gap is 2.85 eV. At the charge 0 the same atoms were 0.8 eV lower as another defect, in HSE06, which isn't counted.", "HSE06": 0.19, "screened hybrid": 0.12, "r²SCAN+rVV10": 0.03, "rev-vdW-DF2": 0.26}, {"member": "Se_i", "note": "HSE06's gap is 2.85 eV. In HSE06 and the screened hybrid the perfect sheet's own level for trapped holes is deeper than this one or within 0.2 eV of it, so in this step the defect holds them little better, if at all.", "HSE06": -1.54, "r²SCAN+rVV10": -1.52, "rev-vdW-DF2": -1.18}]}, {"quantity": "the (0/-1) level, in eV above the middle of each method's own gap", "methods_and_checks": ["Plane-wave DFT, of single defects or pairs in free-standing monolayers, in cells of 72 to 252 sites at Γ, with no spin–orbit coupling. Each charge's lowest shape and spin was searched for, and charged cells are corrected to a lone defect. HSE06, r²SCAN+rVV10 and rev-vdW-DF2 are relaxed on their own lattices. The screened hybrid, whose exact exchange follows the sheet's screening, is a single point on HSE06's structure. X_Y is X on a site of Y, v a vacancy, ad an adatom and i an interstitial. The levels missed their lab check, by about 15% of the gap against 12 that were measured on substrates, and ordered those no better than chance. HSE06's type of doping was right in 24 of 26 cases. No formation energy was checked against a measurement."], "members": [{"member": "H_i", "note": "HSE06's gap is 2.85 eV. In HSE06 the charge 0 is never the lowest (negative U).", "HSE06": -0.09, "screened hybrid": -0.09, "r²SCAN+rVV10": -0.15, "rev-vdW-DF2": 0.03}, {"member": "B_i", "note": "HSE06's gap is 2.85 eV. At the charge 0, r²SCAN+rVV10 has another shape or spin than HSE06, and rev-vdW-DF2 starts from that. At the charge 0 the same atoms were 0.5 eV lower as another defect, in HSE06, which isn't counted.", "HSE06": 0.14, "screened hybrid": 0.13, "r²SCAN+rVV10": 0.11, "rev-vdW-DF2": 0.17}, {"member": "C_i", "note": "HSE06's gap is 2.85 eV. At the charge -1 the same atoms were 0.4 eV lower as another defect, in r²SCAN+rVV10's rough search, which isn't counted.", "HSE06": 0.41, "screened hybrid": 0.28, "r²SCAN+rVV10": 0.16, "rev-vdW-DF2": 0.59}, {"member": "N_i", "note": "HSE06's gap is 2.85 eV.", "HSE06": -0.32, "screened hybrid": -0.28, "r²SCAN+rVV10": -0.39, "rev-vdW-DF2": -0.28}, {"member": "O_i", "note": "HSE06's gap is 2.85 eV. In HSE06 and the screened hybrid the perfect sheet's own level for trapped electrons is deeper than this one or within 0.2 eV of it, so in this step the defect holds them little better, if at all. At the charge -1 the carrier is lower when spread over the cell in HSE06, where a higher state that holds it is counted. In HSE06 the charge -1 is never the lowest (negative U).", "HSE06": 1.85, "screened hybrid": 1.87, "r²SCAN+rVV10": 1.67}, {"member": "Ti_i", "note": "HSE06's gap is 2.85 eV. At the charge 0 the same atoms were 0.9 eV lower as another defect, in HSE06, which isn't counted.", "HSE06": 1.16, "screened hybrid": 1.19, "r²SCAN+rVV10": 0.93, "rev-vdW-DF2": 0.85}, {"member": "Cr_i", "note": "HSE06's gap is 2.85 eV. At the charge 0 the same atoms were 0.4 eV lower as another defect, in HSE06, which isn't counted. At the charge -1 the same atoms were 0.4 eV lower as another defect, in HSE06, which isn't counted.", "HSE06": 1.17, "screened hybrid": 1.19, "r²SCAN+rVV10": 1.12, "rev-vdW-DF2": 1.28}, {"member": "Fe_i", "note": "HSE06's gap is 2.85 eV. At the charge -1, r²SCAN+rVV10 has another shape or spin than HSE06, and rev-vdW-DF2 starts from that.", "HSE06": 1.07, "screened hybrid": 1.19, "r²SCAN+rVV10": 0.94, "rev-vdW-DF2": 0.79}, {"member": "Co_i", "note": "HSE06's gap is 2.85 eV. At the charge -1, r²SCAN+rVV10 has another shape or spin than HSE06, and rev-vdW-DF2 starts from that. At the charge -1 the same atoms were 0.3 eV lower as another defect, in HSE06, which isn't counted.", "r²SCAN+rVV10": 1.09, "rev-vdW-DF2": 0.98}, {"member": "Ni_i", "note": "HSE06's gap is 2.85 eV.", "HSE06": 1.56, "r²SCAN+rVV10": 1.35}, {"member": "Cu_i", "note": "HSE06's gap is 2.85 eV. In HSE06 the charge 0 is never the lowest (negative U).", "HSE06": 0.52, "screened hybrid": 0.55, "r²SCAN+rVV10": 0.41, "rev-vdW-DF2": 0.41}, {"member": "Ga_i", "note": "HSE06's gap is 2.85 eV. At the charge 0 the same atoms were 0.8 eV lower as another defect, in HSE06, which isn't counted.", "HSE06": 0.52, "screened hybrid": 0.52, "r²SCAN+rVV10": 0.41, "rev-vdW-DF2": 0.53}, {"member": "Se_i", "note": "HSE06's gap is 2.85 eV.", "HSE06": 1.48, "screened hybrid": 1.43, "r²SCAN+rVV10": 1.35}]}]}